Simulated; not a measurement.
{"formula": "AuIrF6", "space_group": "P-1", "property": "orbital make-up of the electronic states", "method": {"name": "r²SCAN, with Löwdin's projections of the states", "program": "our DFT code", "known_error": "In our tests on 61 crystals, our DFT code and VASP agreed within 0.05 eV on a centre and 1 point on a share nine times in ten, but another choice of orbitals often changes a share by 10 to 60% of itself, and typically moves a centre by 0.1 eV, or by 0.3 for an early metal's d and 0.7 for a metal's p."}, "notes": ["Our DFT code projects the states on free atoms' orbitals, made orthogonal by Löwdin's method, and our own script averages over energy, so counts and shares are approximate.", "A shell's centre is the mean energy of the middle 80% of its filled states, over all its element's atoms, and its marks are the means around their 10% and 90% points. Its count includes its share of the bonds, so a formally empty shell has one too.", "What a shell has below the lowest energy that is counted, as in the 2s bands of N, O and F, is left out, so its count can be short.", "Energies are from the valence-band top, and states are counted down to −12 eV. A shell may have gaps between its marks, so its centre is a mean and needn't be a level. Weight in a distant band can pull a mark far out, and the centre too.", "The shares of the highest filled and the lowest empty state are means over any states that are degenerate with them. Those within 0.3 eV can differ, since a flatter band nearby can outweigh that state.", "The rest of the states lies in shells that aren't named, such as most elements' outer s, or in no orbital, as between the atoms. Most metals' empty p shells aren't projected on, so their neighbours' counts and shares take in part of that weight.", "These states are calculated without spin–orbit coupling, which would split Au 5d and Ir 5d.", "The remaining notes are on the crystal's structure and ground state.", "The magnetic orders were compared without spin–orbit coupling, which is strong on Ir, and can change which is lowest.", "r²SCAN can choose the wrong magnetic order, or give one to a crystal that really has none."], "caution": "The crystal's structure or ground state is in some doubt; see the notes after the results.", "structure": {"cell": {"a": 5.052, "b": 4.972, "c": 5.492, "alpha": 106.83, "beta": 93.1, "gamma": 117.76}, "sites": [["Au", "1a", 0, 0, 0], ["Ir", "1f", 0.5, 0, 0.5], ["F", "2i", 0.14, 0.6125, 0.2839], ["F", "2i", 0.256, 0.1356, 0.7032], ["F", "2i", 0.4382, 0.1946, 0.2529]], "relaxed_in": "r²SCAN", "starting_structure": "a calculated one from the Alexandria database"}, "values": {"filled_shells": {"Au 5d": {"electrons_per_atom": 9.3, "centre_eV": -2.35, "lower_mark_eV": -5.5, "upper_mark_eV": -1.1}, "Ir 5d": {"electrons_per_atom": 6.4, "centre_eV": -3.62, "lower_mark_eV": -7.5, "upper_mark_eV": -0.3}, "F 2p": {"electrons_per_atom": 5.5, "centre_eV": -4.9, "lower_mark_eV": -7.1, "upper_mark_eV": -2.5}}, "shares_within_0.3_eV_of_the_valence_band_top_percent": {"Ir 5d": 53, "F 2p": 33, "Au 5d": 11, "the rest": 3}, "shares_within_0.3_eV_of_the_conduction_band_bottom_percent": {"Ir 5d": 43, "F 2p": 30, "Au 5d": 25, "the rest": 2}, "shares_of_the_highest_filled_state_percent": {"Ir 5d": 62, "F 2p": 35, "Au 5d": 2, "the rest": 2}, "shares_of_the_lowest_empty_state_percent": {"Au 5d": 50, "F 2p": 26, "Ir 5d": 21, "the rest": 3}, "other_spins_edge_below_the_valence_band_top_eV": 0.1, "other_spins_edge_above_the_conduction_band_bottom_eV": 1.87, "top_and_bottom_have_opposite_spins": false}, "ground_state": {"method": "r²SCAN", "program": "our DFT code", "energy_above_hull_meV_per_atom": 31, "magnetic_order": "ferromagnetic"}, "notes_on_the_results": {"notes": ["The remaining notes are on the crystal's structure and ground state.", "Without a U, the gap in r²SCAN of a compound with moments on an open d shell can be several times too narrow."]}, "run_times": {"this_property": ["Our DFT code, r²SCAN single point with density of states (8 atoms, 294 k-points, 2,002-point k-mesh for the density of states, spin-polarised): 57 s on 16 vCPUs (AMD EPYC)."]}}